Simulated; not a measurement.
{"material": "amorphous SiO₂/largely crystalline HfO₂ with an oxide layer of 75% Dy and 25% Y", "family": "dipole layers between amorphous silica and largely crystalline hafnia", "design": {"dopant": "Y", "codopant": "Dy", "share": 75}, "added_cations_1e14_per_cm2": {"Dy": 5.44, "Y": 1.81}, "method": "Learned potentials made this structure. NEP89 quenched the two films, and PET-MAD relaxed them, and then, with every mass set to 25 u, melted the middle of the stack at 5000 K, held it at 3200 K for 4.5 ps, cooled it to 1400 K in 9 ps and then to 100 K, and relaxed it. r²SCAN in our DFT code at 500 eV (PAW, Γ point, dipole correction) then relaxed it for up to 12 steps, towards 0.12 eV/Å. Atoms tagged 0 stayed where the potentials put them, and those tagged 2 moved as one body. The undoped stacks' and crystalline oxides' values were calculated beforehand in our DFT code, with the same PAW files. A threshold shift is the vacuum step of a blank, which is the same stack with a layer of HfO₂, less this stack's. The learned potential is poor for open 4f shells, so it melted Y in place of Dy, and only the DFT relaxation tells the two apart. There Dy is trivalent, with its 4f electrons held in the core, so their levels are left out of the gap.", "check_against_measurements": "This method missed its check: for six elements, differences between mean shifts were 0.32 V off, where 0.25 was allowed and predicting no change gives 0.44. That supports a large change's direction, and not its size. The other quantities are unchecked. Measured with Dy alone, in other stacks: about −0.25 V from a 1 nm cap, of which an unknown share reached the interface (Van Elshocht et al., Journal of Vacuum Science and Technology B 27, 209, 2009). Measured with Y alone, in other stacks: −0.14 V for 0.1 nm of its oxide, and −0.22 V for 0.7 nm (Zheng et al., IEEE Transactions on Electron Devices, 2022).", "limits": "There is no silicon channel, gate metal or fixed charge, and the layer was put at the interface by hand. The potentials have no explicit long-range electrostatics. PET-MAD's energies favour large dipoles more than r²SCAN's do, so it probably exaggerates differences between layers. The slab's free faces can set its gap. The melt's height is fixed by an assumed volume for each oxide, which the added thickness mostly repeats.", "note": "This is one small glass. Its step scatters from glass to glass by 0.6 to 1.2 V, depending on the layer, so only the mean of many is a prediction. A state's shares are as our DFT code divides it among the atoms, and another division would give other shares.", "caution": "Some of these results are doubtful; see the notes after them.", "zero_of_the_shifts": "The blank only adds HfO₂ to HfO₂, which should shift nothing, yet its vacuum step lies 0.26 ± 0.05 V from that of the stack with no layer, for an unknown cause. So the zero of these shifts is unsure by about that much, and those from the blank were mostly more negative than the measured ones.", "threshold_shift_of_all_cells_V": {"mean": -0.321, "standard_error": 0.068, "cells": 128, "mean_from_the_stack_with_no_layer": -0.056}, "r2SCAN": {"vacuum_step_hafnia_less_silica_eV": -0.66, "slab_gap_eV": 4.131, "highest_filled_state_shares": {"O": 0.95, "Si": 0.0, "Hf": 0.05, "Dy": 0.0, "Y": 0.0}, "lowest_empty_state_shares": {"O": 0.45, "Si": 0.01, "Hf": 0.46, "Dy": 0.05, "Y": 0.02}, "threshold_shift_V": -0.29, "largest_force_left_eV_per_angstrom": 0.068, "dopants": {"Dy": {"effective_coordination_number": 5.61, "oxygen_bond_angstrom": 2.286, "share_of_its_oxygens_on_Si": 0.69, "share_of_its_oxygens_on_Hf": 0.46}, "Y": {"effective_coordination_number": 5.46, "oxygen_bond_angstrom": 2.274, "share_of_its_oxygens_on_Si": 0.2, "share_of_its_oxygens_on_Hf": 0.8}}, "Si_O_Si_bridges": 38, "oxygens_on_one_Si": 19, "O_O_bonds": 0}, "structure_from_the_learned_potentials": {"cell_angstrom": [10.5, 10.5, 29.0], "elements": "O O O O Si O O Si O O O Si O O Si O O Si O O O O O O O O O O Si O Si O Si O O Si O Si O O O O Si O Si O O Si O O Si Si Si O O Si O O O O O Si Si O Si Si O Si Si Si O O O O O O O O O O Hf Hf Hf Hf Hf O Hf O O Hf Hf O O O O O O O O Hf O O O Hf Hf O Hf O O Hf Hf O Hf O O Hf O O O O O O Hf O O Hf Hf Hf O O Hf Hf Hf O Hf O O O O O O O O O O O O Dy Dy O O Dy Y O Dy Dy Dy Y O O O O O O", "tags": "01000010101100001000110010110110011101110110101010101000111111100011011021212121222121112212122222112212122111122221211112211211211122221111122111111111111111111111", "positions_angstrom": [[1.927, 1.31, 7.545], [7.982, 9.192, 12.679], [3.949, 4.829, 5.774], [0.362, 1.265, 5.424], [1.901, 1.433, 5.912], [4.692, 8.739, 5.29], [7.525, 6.296, 11.947], [2.369, 4.428, 5.904], [7.581, 10.097, 18.011], [0.579, 6.617, 7.348], [7.074, 10.317, 15.435], [7.889, 5.523, 10.547], [9.398, 4.539, 7.125], [5.057, 4.369, 7.975], [8.849, 8.543, 5.97], [2.846, 0.21, 5.398], [0.113, 6.819, 11.857], [0.757, 1.27, 8.662], [10.086, 7.746, 5.248], [2.122, 8.178, 5.769], [5.497, 2.586, 9.967], [4.726, 0.903, 14.077], [7.41, 8.107, 5.337], [7.438, 3.297, 8.35], [6.462, 5.021, 10.032], [5.612, 6.641, 6.584], [4.679, 8.052, 9.565], [2.486, 6.634, 10.362], [5.364, 5.053, 6.544], [9.514, 9.935, 16.085], [5.979, 6.158, 12.725], [6.166, 9.104, 7.408], [8.04, 3.655, 6.873], [4.26, 0.984, 11.528], [0.402, 5.274, 9.556], [9.12, 8.082, 9.136], [9.86, 1.13, 7.857], [10.469, 3.812, 10.528], [3.143, 9.702, 15.736], [0.369, 2.765, 9.381], [2.357, 2.89, 5.35], [8.458, 9.288, 9.995], [8.858, 3.93, 15.195], [6.804, 4.389, 6.063], [3.602, 1.3, 12.96], [1.598, 4.3, 7.36], [2.966, 8.809, 11.587], [5.981, 8.136, 6.1], [6.912, 0.642, 11.196], [1.528, 5.65, 5.149], [5.5, 1.064, 10.506], [9.491, 1.085, 6.27], [6.074, 3.776, 9.087], [8.904, 10.156, 5.818], [3.611, 9.394, 7.596], [0.962, 7.053, 5.83], [5.753, 4.605, 12.904], [0.21, 7.981, 9.596], [8.48, 6.641, 9.543], [1.109, 0.257, 9.802], [8.905, 4.265, 10.708], [8.198, 10.144, 11.375], [3.752, 7.628, 10.87], [8.875, 8.168, 7.544], [4.966, 9.235, 8.487], [0.256, 5.11, 7.863], [4.804, 6.858, 11.848], [8.029, 9.499, 16.517], [3.306, 9.262, 5.996], [0.876, 6.735, 10.451], [5.255, 0.107, 9.256], [8.444, 2.309, 6.05], [2.563, 6.611, 23.789], [3.784, 6.67, 17.709], [2.559, 1.362, 23.792], [3.369, 2.878, 13.296], [6.061, 9.051, 23.847], [2.632, 5.659, 20.094], [4.308, 1.401, 21.837], [2.499, 0.325, 20.202], [9.562, 5.24, 22.317], [4.311, 2.654, 23.421], [0.812, 7.903, 23.419], [0.658, 6.506, 19.657], [7.81, 7.904, 23.419], [7.273, 3.839, 15.53], [7.823, 6.212, 19.586], [9.478, 10.18, 20.273], [7.81, 1.404, 21.837], [0.812, 2.653, 23.42], [0.756, 10.369, 19.362], [2.562, 9.052, 23.851], [6.406, 7.693, 19.416], [0.813, 4.125, 22.031], [0.807, 1.402, 21.835], [2.562, 3.803, 23.849], [9.56, 6.608, 23.789], [7.808, 6.653, 21.834], [6.343, 6.918, 14.106], [3.764, 1.738, 19.404], [6.06, 6.61, 23.789], [9.562, 3.799, 23.842], [0.072, 9.142, 13.768], [2.564, 10.49, 22.322], [8.111, 1.056, 19.555], [6.061, 1.361, 23.792], [6.061, 5.24, 22.318], [0.759, 3.745, 11.87], [9.561, 5.315, 20.254], [4.431, 6.599, 19.76], [5.698, 9.428, 18.854], [7.811, 9.377, 22.031], [6.061, 10.49, 22.322], [9.562, 9.048, 23.843], [6.062, 3.802, 23.846], [0.637, 2.182, 17.053], [4.309, 6.651, 21.832], [1.382, 0.017, 17.436], [5.544, 2.047, 16.36], [4.341, 0.406, 18.033], [7.466, 2.692, 18.758], [4.311, 4.124, 22.032], [4.311, 7.902, 23.419], [6.17, 0.358, 20.149], [5.985, 5.359, 20.222], [7.812, 2.654, 23.42], [5.032, 0.183, 15.932], [6.306, 3.611, 17.483], [4.311, 9.375, 22.033], [7.987, 7.888, 16.285], [2.879, 8.543, 17.541], [1.1, 9.775, 15.401], [9.563, 10.49, 22.32], [0.815, 9.376, 22.033], [2.562, 5.239, 22.319], [7.811, 4.126, 22.03], [9.989, 1.445, 18.617], [7.192, 5.501, 17.765], [5.267, 8.799, 16.902], [1.342, 8.394, 19.056], [0.482, 1.244, 15.196], [9.562, 1.358, 23.792], [0.81, 6.651, 21.835], [9.381, 7.245, 18.714], [2.095, 0.696, 13.132], [1.87, 3.439, 15.91], [9.302, 5.512, 14.821], [5.979, 6.731, 16.237], [1.09, 9.83, 11.681], [4.632, 3.435, 18.684], [9.245, 2.843, 14.04], [5.213, 3.362, 14.493], [9.971, 6.596, 16.73], [1.245, 7.942, 16.332], [8.948, 0.553, 14.095], [9.012, 7.352, 13.334], [1.199, 2.898, 13.816], [2.93, 4.51, 17.496], [3.956, 8.555, 19.386], [4.844, 4.73, 16.194], [9.685, 3.536, 16.557], [9.481, 0.523, 11.87], [2.168, 2.516, 18.482], [0.973, 5.579, 17.943]]}, "structure_after_r2SCAN": {"cell_angstrom": [10.5, 10.5, 29.0], "elements": "O O O O Si O O Si O O O Si O O Si O O Si O O O O O O O O O O Si O Si O Si O O Si O Si O O O O Si O Si O O Si O O Si Si Si O O Si O O O O O Si Si O Si Si O Si Si Si O O O O O O O O O O Hf Hf Hf Hf Hf O Hf O O Hf Hf O O O O O O O O Hf O O O Hf Hf O Hf O O Hf Hf O Hf O O Hf O O O O O O Hf O O Hf Hf Hf O O Hf Hf Hf O Hf O O O O O O O O O O O O Dy Dy O O Dy Y O Dy Dy Dy Y O O O O O O", "tags": "01000010101100001000110010110110011101110110101010101000111111100011011021212121222121112212122222112212122111122221211112211211211122221111122111111111111111111111", "positions_angstrom": [[1.927, 1.31, 7.545], [7.971, 9.243, 12.641], [3.949, 4.829, 5.774], [0.362, 1.265, 5.424], [1.901, 1.433, 5.912], [4.692, 8.739, 5.29], [7.572, 6.335, 11.884], [2.369, 4.428, 5.904], [7.756, 9.972, 17.878], [0.579, 6.617, 7.348], [7.241, 10.276, 15.321], [7.938, 5.517, 10.518], [9.398, 4.539, 7.125], [5.057, 4.369, 7.975], [8.849, 8.543, 5.97], [2.846, 0.21, 5.398], [0.113, 6.896, 11.842], [0.757, 1.27, 8.662], [10.086, 7.746, 5.248], [2.122, 8.178, 5.769], [5.497, 2.61, 9.974], [4.792, 0.82, 13.951], [7.41, 8.107, 5.337], [7.438, 3.297, 8.35], [6.498, 5.036, 10.013], [5.612, 6.641, 6.584], [4.688, 8.074, 9.58], [2.5, 6.637, 10.358], [5.364, 5.053, 6.544], [9.679, 9.972, 16.027], [6.05, 6.176, 12.673], [6.166, 9.104, 7.408], [8.04, 3.655, 6.873], [4.281, 0.877, 11.413], [0.424, 5.28, 9.55], [9.146, 8.063, 9.124], [9.86, 1.13, 7.857], [10.511, 3.823, 10.518], [3.282, 9.603, 15.62], [0.384, 2.765, 9.374], [2.357, 2.89, 5.35], [8.456, 9.249, 9.975], [8.987, 3.861, 15.011], [6.804, 4.389, 6.063], [3.659, 1.212, 12.848], [1.598, 4.3, 7.36], [2.989, 8.788, 11.614], [5.981, 8.136, 6.1], [6.954, 0.672, 11.108], [1.528, 5.65, 5.149], [5.534, 1.066, 10.432], [9.491, 1.085, 6.27], [6.081, 3.791, 9.086], [8.904, 10.156, 5.818], [3.611, 9.394, 7.596], [0.962, 7.053, 5.83], [5.832, 4.629, 12.877], [0.24, 7.984, 9.569], [8.542, 6.597, 9.484], [1.122, 0.243, 9.78], [8.94, 4.254, 10.702], [8.215, 10.156, 11.325], [3.766, 7.622, 10.877], [8.875, 8.168, 7.544], [4.966, 9.235, 8.487], [0.256, 5.11, 7.863], [4.834, 6.854, 11.839], [8.214, 9.44, 16.373], [3.306, 9.262, 5.996], [0.888, 6.743, 10.453], [5.296, 0.144, 9.16], [8.444, 2.309, 6.05], [2.768, 6.51, 23.597], [3.972, 6.589, 17.523], [2.764, 1.261, 23.6], [3.469, 2.802, 13.131], [6.266, 8.95, 23.656], [2.832, 5.564, 19.902], [4.513, 1.3, 21.646], [2.721, 0.22, 20.022], [9.766, 5.139, 22.126], [4.516, 2.553, 23.23], [1.017, 7.802, 23.227], [0.852, 6.43, 19.479], [8.015, 7.803, 23.227], [7.42, 3.628, 15.359], [8.024, 6.106, 19.398], [9.67, 10.08, 20.083], [8.015, 1.303, 21.645], [1.016, 2.552, 23.228], [0.951, 10.326, 19.211], [2.766, 8.951, 23.659], [6.585, 7.558, 19.126], [1.018, 4.024, 21.839], [1.012, 1.302, 21.644], [2.766, 3.702, 23.657], [9.765, 6.507, 23.598], [8.013, 6.552, 21.643], [6.474, 6.951, 14.029], [3.983, 1.643, 19.265], [6.264, 6.509, 23.597], [9.766, 3.698, 23.651], [0.082, 9.176, 13.701], [2.768, 10.389, 22.131], [8.296, 0.953, 19.389], [6.266, 1.26, 23.6], [6.266, 5.139, 22.126], [0.849, 3.815, 11.828], [9.767, 5.221, 20.061], [4.626, 6.508, 19.579], [5.859, 9.333, 18.681], [8.015, 9.276, 21.84], [6.266, 10.389, 22.13], [9.766, 8.947, 23.651], [6.266, 3.701, 23.654], [0.812, 2.15, 16.939], [4.514, 6.55, 21.64], [1.546, -0.033, 17.292], [5.636, 1.968, 16.212], [4.528, 0.312, 17.878], [7.656, 2.574, 18.565], [4.516, 4.024, 21.84], [4.516, 7.801, 23.228], [6.342, 0.262, 19.977], [6.195, 5.259, 20.026], [8.016, 2.553, 23.228], [5.176, 0.095, 15.782], [6.495, 3.501, 17.311], [4.516, 9.274, 21.841], [8.225, 7.842, 16.012], [3.014, 8.437, 17.381], [1.225, 9.735, 15.291], [9.768, 10.389, 22.128], [1.02, 9.275, 21.841], [2.766, 5.138, 22.127], [8.015, 4.025, 21.838], [10.172, 1.412, 18.488], [7.454, 5.382, 17.555], [5.457, 8.724, 16.735], [1.516, 8.329, 18.906], [0.623, 1.229, 15.107], [9.766, 1.257, 23.6], [1.015, 6.55, 21.643], [9.574, 7.142, 18.516], [2.144, 0.637, 13.049], [2.097, 3.375, 15.778], [9.319, 5.453, 14.641], [6.163, 6.662, 16.167], [1.078, 9.754, 11.635], [4.838, 3.338, 18.535], [9.418, 2.789, 13.866], [5.272, 3.286, 14.383], [10.137, 6.396, 16.562], [1.354, 7.879, 16.187], [9.08, 0.544, 14.016], [8.933, 7.411, 13.386], [1.333, 2.863, 13.731], [3.141, 4.418, 17.382], [4.131, 8.444, 19.225], [5.046, 4.67, 16.069], [9.902, 3.565, 16.353], [9.524, 0.503, 11.783], [2.37, 2.428, 18.347], [1.187, 5.488, 17.782]]}, "notes_on_the_results": {"known_limit": "Where our DFT code holds a lanthanide's 4f shell in the core, it uses pslibrary's PAW files with an added f projector. That projector was set by agreement with VASP, so a repeat in VASP isn't wholly independent. "}, "run_times": ["melt and quench of 2 cells with the learned potential PET-MAD, 64 runs (164 atoms): 2,912 to 4,964 s each on 4 vCPUs (AMD EPYC, Intel Xeon).", "r²SCAN relaxation in our DFT code, 128 runs (164 atoms): 131 to 1,145 s each on 16 vCPUs (AMD EPYC, Intel Xeon).", "HSE06 single point in our DFT code, 4 runs (164 atoms): 548 to 1,209 s each on 16 vCPUs (AMD EPYC, Intel Xeon)."]}